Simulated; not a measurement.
{"formula": "Ti2SnC", "space_group": "P6_3/mmc", "property": "relaxed structure and ground state", "method": {"name": "PBE", "program": "dft", "in_general": "The crystal is relaxed with density functional theory in a plane-wave PAW code, using PBE, a GGA functional, with spin. DFT starts from a learned potential's guess (PET-MAD or PET-OMat) where that lies near the starting structure, and from the starting structure too where the guess goes far. A few collinear magnetic orders are tried wherever a moment survives, and the relaxation keeps the starting symmetry unless such an order lowers it. All this is at 0 K, for perfectly ordered crystals, without zero-point energy, spin–orbit coupling, a Hubbard U or long-range dispersion forces."}, "structure": {"cell": {"a": 3.174, "c": 13.806}, "sites": [["Ti", "4f", "1/3", "2/3", 0.5804], ["Sn", "2c", "1/3", "2/3", 0.25], ["C", "2a", 0, 0, 0]], "relaxed_in": "PBE", "starting_structure": "a calculated one from the Materials Project", "before_relaxation": {"space_group": "P6_3/mmc", "cell": {"a": 3.17, "c": 13.695}, "sites": [["Ti", "4f", "1/3", "2/3", 0.5813], ["Sn", "2c", "1/3", "2/3", 0.25], ["C", "2a", 0, 0, 0]]}}, "values": {"volume_Å3_per_atom": 15.06, "density_g_per_cm3": 6.24, "formation_energy_eV_per_atom": -0.732, "band_gap_eV": 0.0, "magnetic_order": "none"}, "notes_on_the_results": {"notes": ["Relaxed Ti₂SnC: space group P6_3/mmc, 8 atoms in the primitive cell, 15.06 Å³ per atom, 6.24 g/cm³", "Neighbours: Ti has 3 C at 2.14 Å, 9 Ti (3 at 2.88 and 6 at 3.17 Å) and 3 Sn at 2.97 Å. Sn has 6 Ti at 2.97 Å and 6 Sn at 3.17 Å [anticuboctahedron]. C has 6 Ti at 2.14 Å [CTi₆ octahedron, angles 84 to 96°].", "Formation energy: −0.732 eV per atom, from hcp Ti (space group P6_3/mmc), grey Sn (space group Fd-3m) and graphite (space group P6_3/mmc).", "Magnetism: no moments. No lower state came from starting with parallel spins.", "Band gap (PBE): none, so it is a metal. The density of states at the Fermi level, averaged over about 0.1 eV, is 0.47 per eV per atom."]}, "run_times": {"this_calculation": ["PBE single point, 5 runs (8 atoms): from 6 s (98 k-points, spin-polarised) to 13 s (1,024 k-points) on 4 vCPUs, summing to 40 s.", "PBE relaxation, 2 runs (8 atoms, 5 steps): 11 s (432 k-points) and 15 s (1,024 k-points) on 4 vCPUs (Intel Xeon).", "PBE single point with band energies (8 atoms, 432 k-points, bands at 164 k-points): 8 s on 4 vCPUs (Intel Xeon).", "Together these used 4.9 vCPU-minutes."]}}